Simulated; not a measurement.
{"formula": "KCuScCl6", "space_group": "C2", "property": "band gap", "method": {"name": "HSE06, without phonons or spin–orbit coupling", "program": "dft", "known_error": "In our tests on 44 magnetic insulators of 3d metals, HSE06 missed the measured gap, mostly an edge of absorption, by 0.7 eV on average, and was usually too wide."}, "notes": ["The least direct gap is taken within one spin.", "Excitations within a partly filled d shell can absorb light far below this gap.", "Coordinates of k are in the reciprocal axes of the conventional cell.", "The remaining notes are on the crystal's structure and ground state.", "r²SCAN+rVV10 can choose the wrong magnetic order, or give one to a crystal that really has none."], "caution": "The crystal's structure or ground state is in some doubt; see the notes after the results.", "values": {"band_gap_eV": 2.88, "gap_type": "between opposite spins", "valence_top_at": "Γ", "conduction_bottom_at": "zone-boundary point k = (0, 1, 0.5)", "least_direct_gap_eV": 3.12, "least_direct_gap_at": "zone-boundary point k = (0, 1, 0.5)", "sizes_of_the_largest_moments_within_atomic_spheres_μB": {"Cu": 0.68}}, "structure": {"cell": {"a": 6.709, "b": 10.586, "c": 6.713, "beta": 95.1}, "sites": [["K", "2a", 0, 0, 0], ["Cu", "2b", 0, 0.3111, 0.5], ["Sc", "2b", 0, 0.6557, 0.5], ["Cl", "4c", 0.1194, 0.4676, 0.714], ["Cl", "4c", 0.1771, 0.7911, 0.7434], ["Cl", "4c", 0.1854, 0.1605, 0.6821]], "relaxed_in": "r²SCAN+rVV10", "starting_structure": "a calculated one from the Alexandria database"}, "ground_state": {"method": "r²SCAN+rVV10", "program": "dft", "energy_above_hull_meV_per_atom": 27, "band_gap_eV": 1.12, "magnetic_order": "ferromagnetic", "kind_of_order_is_decided_in_this_method": false}, "notes_on_the_results": {"notes": ["The valence top is in the majority spin, and the conduction bottom in the other.", "The remaining notes are on the crystal's structure and ground state.", "The magnetic order is undecided, since the lowest states are too close to rank with confidence.", "The gap depends on the order: in r²SCAN+rVV10 and on the same k-points, another state, with opposed spins and no net moment, has a gap that is 0.07 eV wider."]}, "run_times": {"this_property": ["HSE06 single point with band energies (9 atoms, 32 k-points, bands at 2 k-points, spin-polarised): 52 s on 16 vCPUs (Intel Xeon)."]}}